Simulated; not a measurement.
{"formula": "ZrIn", "space_group": "P4/mmm", "property": "relaxed structure and formation energy", "method": {"name": "r²SCAN", "program": "dft", "known_error": "On alloys and other crystals with few anions or none in our tests, it missed measured formation enthalpies by 0.05 eV per atom and volumes by 1.5% on average. Its competing phases and elements may have used any of our builds. Put on one zero, their energies agreed within 0.13 meV per atom in nine of ten, but about one magnetic run in fifty ended in another state."}, "notes": ["A learned potential took the relaxation's first steps, and DFT finished it. No distortion of lower symmetry was looked for, except any that an order of spins or orbitals brings, so the crystal may be unstable against one.", "The hull is built from a list of measured and predicted phases of these elements, in the same method. Most of those were relaxed by a learned potential and then loosely by DFT, which in a few left the potential's cell as it was.", "In our tests the cohesive energies of 22 transition metals missed by 0.4 eV per atom on average, and a compound carries its elements' errors in proportion.", "The states at the Fermi level are averaged over about 0.1 eV.", "The formation energy is relative to ω-Zr (lower in r²SCAN than its usual form) and tetragonal In.", "The relaxed crystal is itself among the listed phases, one from the Materials Project."], "values": {"formation_energy_eV_per_atom": -0.434, "energy_above_hull_meV_per_atom": 0, "cohesive_energy_eV_per_atom": 4.48, "band_gap_eV": 0.0, "states_at_fermi_level_per_eV_per_atom": 0.58, "unenhanced_sommerfeld_coefficient_mJ_per_K2_per_mol_of_atoms": 1.36, "density_g_per_cm3": 7.8, "volume_Å3_per_atom": 21.94, "magnetic_order": "none", "dimensions_of_bonding": 3, "is_polar": false, "nearest_neighbours_Å": {"Zr–In": 3.14}, "neighbours": {"Zr": "8 In at 3.14 Å and 4 Zr at 3.15 Å [cuboctahedron]", "In": "8 Zr at 3.14 Å and 4 In at 3.15 Å [cuboctahedron]"}, "lowest_mixture_of_other_formulas": [{"formula": "Zr2In3", "space_group": "P4/m", "share_of_atoms": 0.556, "formation_energy_eV_per_atom": -0.42, "structure_is_from": "Alexandria"}, {"formula": "Zr5In3", "space_group": "I4/mcm", "share_of_atoms": 0.444, "formation_energy_eV_per_atom": -0.375, "structure_is_by_analogy": true}], "energy_above_that_mixture_meV_per_atom": -34}, "structure": {"cell": {"a": 3.146, "c": 4.432}, "sites": [["Zr", "1a", 0, 0, 0], ["In", "1d", 0.5, 0.5, 0.5]], "relaxed_in": "r²SCAN", "before_relaxation": {"source": "a calculated one from the Materials Project", "space_group": "P4/mmm", "cell": {"a": 3.141, "c": 4.454}, "sites": [["Zr", "1a", 0, 0, 0], ["In", "1d", 0.5, 0.5, 0.5]]}}, "notes_on_the_results": {"notes": ["Learned potentials relaxed some other structures of this formula and put them higher, and DFT didn't calculate them. The nearest are in space groups Cmcm and I4_1/amd, and are estimated to lie about 80 and 105 meV per atom higher.", "No lower state came from starting with parallel or opposed spins. The first, coarse run had moments, which died in the relaxation."]}, "run_times": {"relaxation_and_ground_state": ["The learned potential PET-MAD, first guess at the structure, which DFT may not use (2 atoms): 15 s on 4 vCPUs (AMD EPYC).", "r²SCAN single point, 11 runs: from 3 s (2 atoms, 245 k-points, spin-polarised) to 12 s (2 atoms, 1,210 k-points, spin-polarised, light settings) on 4 vCPUs, summing to 65 s.", "r²SCAN relaxation, 3 runs (2 atoms): from 8 s (1,936 k-points, spin-polarised, 4 steps) to 12 s (4,840 k-points, 5 steps) on 4 vCPUs, summing to 29 s.", "r²SCAN single point with band energies (2 atoms, 972 k-points, bands at 414 k-points): 8 s on 4 vCPUs (Intel Xeon Platinum 8488C).", "Together these used 7.8 vCPU-minutes."]}}